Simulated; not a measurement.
{"formula": "SrZrGe2O7", "space_group": "C2", "property": "infrared spectrum", "method": {"name": "r²SCAN, from the harmonic vibrations at Γ and the Born charges", "program": "dft", "known_error": "In our tests of r²SCAN on 200 measured infrared and Raman lines of 41 crystals, half of the frequencies were within 1.6% and nine in ten within 7%, soft ones worst, but no intensity was compared with a measurement."}, "notes": ["By symmetry, the optical modes are 14A + 16B, seen in both Raman and infrared spectra.", "Only a few kinds of bond are examined in naming a mode's motion, so it may also stretch others.", "The lines are at their harmonic, transverse frequencies. Stability away from Γ wasn't calculated. Intensities are areas, averaged over directions and for a mole of the formula as it's written. A relative one has the largest as 100. Brackets give the direction of the field that is absorbed. Only the main shares of the kinetic energy are given.", "The remaining notes are on the crystal's structure and ground state.", "The gap in r²SCAN is typically 20 to 30% too narrow, by our tests."], "caution": "Some of these results are doubtful; see the notes after them.", "structure": {"cell": {"a": 7.211, "b": 8.888, "c": 4.859, "beta": 100.09}, "sites": [["Sr", "2a", 0, 0, 0], ["Zr", "2a", 0, 0.5952, 0], ["Ge", "4c", 0.2166, 0.2725, 0.4275], ["O", "2b", 0, 0.1961, 0.5], ["O", "4c", 0.1225, 0.7788, 0.2642], ["O", "4c", 0.1776, 0.4395, 0.2353], ["O", "4c", 0.2182, 0.6301, 0.7848]], "relaxed_in": "r²SCAN", "starting_structure": "a calculated one from the Open Quantum Materials Database"}, "values": {"infrared_active_lines": 30, "strongest_line_cm-1": 720, "its_intensity_km_per_mol": 1714, "total_intensity_km_per_mol": 9432, "highest_polar_longitudinal_frequency_cm-1": 884, "lines": [{"frequency_cm-1": 60, "symmetry": "B (⊥ b)", "relative_intensity": 4, "raman_active": true, "kinetic_energy": "Sr 73%"}, {"frequency_cm-1": 114, "symmetry": "B (⊥ b)", "relative_intensity": 0, "raman_active": true, "kinetic_energy": "O 56%, Ge 23%"}, {"frequency_cm-1": 130, "symmetry": "A (∥ b)", "relative_intensity": 0, "raman_active": true, "kinetic_energy": "O 45%, Sr 27%, Ge 19%"}, {"frequency_cm-1": 146, "symmetry": "A (∥ b)", "relative_intensity": 0, "raman_active": true, "kinetic_energy": "O 59%, Ge 28%", "motion": "bends Ge₂O₇ groups"}, {"frequency_cm-1": 154, "symmetry": "B (⊥ b)", "relative_intensity": 0, "raman_active": true, "kinetic_energy": "O 58%, Ge 22%, Sr 17%", "motion": "bends Ge₂O₇ groups"}, {"frequency_cm-1": 164, "symmetry": "B (⊥ b)", "relative_intensity": 4, "raman_active": true, "kinetic_energy": "O 48%, Sr 32%"}, {"frequency_cm-1": 199, "symmetry": "A (∥ b)", "relative_intensity": 10, "raman_active": true, "kinetic_energy": "O 60%, Zr 23%, Ge 15%", "motion": "bends Ge₂O₇ groups"}, {"frequency_cm-1": 208, "symmetry": "B (⊥ b)", "relative_intensity": 19, "raman_active": true, "kinetic_energy": "O 40%, Zr 33%, Ge 23%"}, {"frequency_cm-1": 224, "symmetry": "A (∥ b)", "relative_intensity": 5, "raman_active": true, "kinetic_energy": "O 40%, Sr 30%, Ge 29%"}, {"frequency_cm-1": 247, "symmetry": "B (⊥ b)", "relative_intensity": 40, "raman_active": true, "kinetic_energy": "O 60%, Zr 35%"}, {"frequency_cm-1": 271, "symmetry": "B (⊥ b)", "relative_intensity": 38, "raman_active": true, "kinetic_energy": "O 73%, Ge 23%", "motion": "bends Ge₂O₇ groups"}, {"frequency_cm-1": 289, "symmetry": "A (∥ b)", "relative_intensity": 10, "raman_active": true, "kinetic_energy": "O 37%, Zr 36%, Ge 25%"}, {"frequency_cm-1": 302, "symmetry": "A (∥ b)", "relative_intensity": 4, "raman_active": true, "kinetic_energy": "O 79%, Ge 15%", "motion": "bends Ge₂O₇ groups"}, {"frequency_cm-1": 313, "symmetry": "B (⊥ b)", "relative_intensity": 11, "raman_active": true, "kinetic_energy": "O 78%, Zr 16%", "motion": "bends Ge₂O₇ groups"}, {"frequency_cm-1": 321, "symmetry": "B (⊥ b)", "relative_intensity": 6, "raman_active": true, "kinetic_energy": "O 44%, Ge 26%, Sr 16%"}, {"frequency_cm-1": 335, "symmetry": "A (∥ b)", "relative_intensity": 10, "raman_active": true, "kinetic_energy": "O 69%, Ge 30%", "motion": "bends Ge₂O₇ groups"}, {"frequency_cm-1": 345, "symmetry": "B (⊥ b)", "relative_intensity": 5, "raman_active": true, "kinetic_energy": "O 57%, Ge 25%, Zr 16%"}, {"frequency_cm-1": 376, "symmetry": "A (∥ b)", "relative_intensity": 7, "raman_active": true, "kinetic_energy": "O 58%, Ge 35%", "motion": "bends Ge₂O₇ groups"}, {"frequency_cm-1": 398, "symmetry": "A (∥ b)", "relative_intensity": 8, "raman_active": true, "kinetic_energy": "O 96%", "motion": "bends Ge₂O₇ groups"}, {"frequency_cm-1": 400, "symmetry": "B (⊥ b)", "relative_intensity": 6, "raman_active": true, "kinetic_energy": "O 88%", "motion": "bends Ge₂O₇ groups"}, {"frequency_cm-1": 457, "symmetry": "A (∥ b)", "relative_intensity": 35, "raman_active": true, "kinetic_energy": "O 67%, Ge 33%", "motion": "stretches Ge–O symmetrically"}, {"frequency_cm-1": 479, "symmetry": "B (⊥ b)", "relative_intensity": 45, "raman_active": true, "kinetic_energy": "O 78%", "motion": "bends Ge₂O₇ groups"}, {"frequency_cm-1": 517, "symmetry": "A (∥ b)", "relative_intensity": 0, "raman_active": true, "kinetic_energy": "O 94%", "motion": "bends Ge₂O₇ groups"}, {"frequency_cm-1": 720, "symmetry": "B (⊥ b)", "relative_intensity": 100, "raman_active": true, "kinetic_energy": "O 87%", "motion": "stretches Ge–O antisymmetrically"}, {"frequency_cm-1": 732, "symmetry": "A (∥ b)", "relative_intensity": 84, "raman_active": true, "kinetic_energy": "O 88%", "motion": "stretches Ge–O antisymmetrically"}, {"frequency_cm-1": 744, "symmetry": "B (⊥ b)", "relative_intensity": 63, "raman_active": true, "kinetic_energy": "O 85%, Ge 15%", "motion": "stretches Ge–O antisymmetrically"}, {"frequency_cm-1": 761, "symmetry": "B (⊥ b)", "relative_intensity": 32, "raman_active": true, "kinetic_energy": "O 89%", "motion": "stretches Ge–O"}, {"frequency_cm-1": 781, "symmetry": "A (∥ b)", "relative_intensity": 2, "raman_active": true, "kinetic_energy": "O 85%", "motion": "stretches Ge–O antisymmetrically"}, {"frequency_cm-1": 857, "symmetry": "B (⊥ b)", "relative_intensity": 1, "raman_active": true, "kinetic_energy": "O 98%", "motion": "stretches Ge–O"}, {"frequency_cm-1": 870, "symmetry": "A (∥ b)", "relative_intensity": 0, "raman_active": true, "kinetic_energy": "O 97%", "motion": "stretches Ge–O symmetrically"}]}, "ground_state": {"method": "r²SCAN", "program": "dft", "energy_above_hull_meV_per_atom": 12, "magnetic_order": "none"}, "notes_on_the_results": {"notes": ["The second strongest line, at 732 cm⁻¹, is 84% as strong as the strongest, so a small error could make them change places.", "The Born charges, as means over directions and each element's atoms, are 2.51 for Sr, 5.35 for Zr, 3.63 for Ge and −2.16 for O. A line's dipole needn't follow from the mean Born charges, since their principal values run from −3.88 to −1.24 for O."]}, "run_times": {"this_property": ["r²SCAN DFPT Γ-point phonons, permittivity and Born charges with their ground state (11 atoms, 64 k-points, further k-points of its own for the field's response): 27 s on 16 vCPUs (AMD EPYC)."]}}